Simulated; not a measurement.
{"formula": "Hf2NiRuSb2", "space_group": "I-42d", "property": "spin–orbit splittings at the band edges", "method": {"name": "r²SCAN with spin–orbit coupling", "program": "dft", "known_error": "In our tests on 11 semiconductors with no atom heavier than tellurium, r²SCAN's split-off energies were typically 5% under the measured ones (in Carrier and Wei, arXiv:cond-mat/0403409), while its gaps are usually too narrow, and its spin splittings have had only one test against measurement (Sakano et al., arXiv:1205.3005)."}, "notes": ["The bands, and so the gap, were made self-consistent with spin–orbit coupling, with no atom moved.", "Coordinates of k are in the reciprocal axes of the conventional cell."], "caution": "The crystal's structure or ground state is in some doubt; see the notes after the results.", "structure": {"cell": {"a": 6.184, "c": 12.343}, "sites": [["Hf", "8d", 0.2479, 0.25, 0.125], ["Ni", "4a", 0, 0, 0], ["Ru", "4b", 0, 0, 0.5], ["Sb", "8d", 0.7551, 0.25, 0.125]], "relaxed_in": "r²SCAN", "starting_structure": "a calculated one from the Open Quantum Materials Database"}, "values": {"r²SCAN_gap_without_the_coupling_eV": 0.58, "r²SCAN_gap_with_the_coupling_eV": 0.57, "valence_top_at": "near k = (0.01, 0.01, 0)", "conduction_bottom_at": "near k = (0.01, 0, 0.77)", "valence_spin_splitting_meV": 5, "valence_spin_splitting_coefficient_α_eV_Å": 0.18, "conduction_spin_splitting_meV": 1}, "ground_state": {"method": "r²SCAN", "program": "dft", "energy_above_hull_meV_per_atom": 0, "magnetic_order": "none"}, "notes_on_the_results": {"notes": ["Without the coupling, the valence edge at Γ has three levels within 188 meV. With it, the second pair of levels there lies 184 meV lower than the first, and the third 190 meV lower. The closest fit to one threefold level has a split-off energy of 8.7 meV. That doesn't count as a value, since unrelated levels can fit so small an energy by chance.", "Without the coupling, the conduction edge isn't a threefold level that lies clear of the other bands, so it gets no split-off energy.", "Spins at the valence edge: the band's two branches lie 5.4 meV apart. The edge lies 0.015 Å⁻¹ from Γ, where time reversal makes them meet, and 1.0 meV higher than the band there. Near Γ they part by 2αk, with a linear coefficient α of 0.18 eV Å across [0 0 1] and next to nothing along it. The spins turn the opposite way to k as k goes round the point, in Dresselhaus's pattern. Their component along any one axis makes up at most 50% of their squared length, with each direction of k weighted by its splitting squared. Rashba's pattern makes up 0% of the spins' squared length, with the same weights.", "Spins at the conduction edge: the band's two branches lie within 1 meV of each other. The edge lies 0.119 Å⁻¹ from the zone-boundary point k = (0, 0, 1), where time reversal makes them meet, and 50 meV lower than the band there. That is more than the splitting, so the edge has been moved by something else, and no linear coefficient describes it.", "The remaining notes are on the crystal's structure and ground state.", "Without spin–orbit coupling, a narrow gap in r²SCAN of a compound of Sb, Te, Hg or Tl can be too wide as well as too narrow."]}, "run_times": {"this_property": ["r²SCAN+SOC single point with band energies (12 atoms, 75 k-points, with a search for the band edges over many further k-points): 89 s on 16 vCPUs (AMD EPYC)."]}}